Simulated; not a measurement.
{"formula": "HfNi4Si2", "space_group": "P4_2/mnm", "property": "relaxed structure and formation energy", "method": {"name": "r²SCAN", "program": "dft", "known_error": "On alloys and other crystals with few anions or none in our tests, it missed measured formation enthalpies by 0.05 eV per atom and volumes by 1.5% on average. Its competing phases and elements may have used any of our builds. Put on one zero, their energies agreed within 0.13 meV per atom in nine of ten, but about one magnetic run in fifty ended in another state."}, "notes": ["A learned potential took the relaxation's first steps, and DFT finished it. No distortion of lower symmetry was looked for, except any that an order of spins or orbitals brings, so the crystal may be unstable against one.", "The values with spin–orbit coupling rest on a further run, with no atom moved. All the others leave it out.", "The hull is built from a list of measured and predicted phases of these elements, in the same method. Most of those were relaxed by a learned potential and then loosely by DFT, which in a few left the potential's cell as it was.", "In our tests the cohesive energies of 22 transition metals missed by 0.4 eV per atom on average, and a compound carries its elements' errors in proportion.", "The states at the Fermi level are averaged over about 0.1 eV.", "The formation energy is relative to hcp Hf, ferromagnetic fcc Ni and diamond Si.", "Our list of phases has no other structure of this formula, so none was compared."], "structure": {"cell": {"a": 6.895, "c": 3.631}, "sites": [["Hf", "2a", 0, 0, 0], ["Ni", "8i", 0.1594, 0.588, 0], ["Si", "4f", 0.2807, 0.2807, 0]], "relaxed_in": "r²SCAN", "before_relaxation": {"source": "a guess, made by putting other elements into a structure that a learned potential had relaxed, and scaling its cell", "space_group": "P4_2/mnm", "cell": {"a": 6.886, "c": 3.725}, "sites": [["Hf", "2a", 0, 0, 0], ["Ni", "8i", 0.149, 0.5888, 0], ["Si", "4f", 0.2836, 0.2836, 0]]}}, "values": {"formation_energy_eV_per_atom": -0.641, "energy_above_hull_meV_per_atom": 73, "cohesive_energy_eV_per_atom": 5.54, "band_gap_eV": 0.0, "states_at_fermi_level_per_eV_per_atom": 0.63, "unenhanced_sommerfeld_coefficient_mJ_per_K2_per_mol_of_atoms": 1.49, "density_g_per_cm3": 9.03, "volume_Å3_per_atom": 12.33, "magnetic_order": "none", "formation_energy_with_spin_orbit_eV_per_atom": -0.64, "band_gap_with_spin_orbit_eV": 0.0, "states_at_fermi_level_with_spin_orbit_per_eV_per_atom": 0.63, "dimensions_of_bonding": 3, "is_polar": false, "nearest_neighbours_Å": {"Ni–Si": 2.28, "Hf–Si": 2.74}, "neighbours": {"Hf": "6 Si (2 at 2.74 and 4 at 2.80 Å), 12 Ni (8 at 3.03 and 4 at 3.05 Å) and 2 Hf at 3.63 Å", "Ni": "3 Si (1 at 2.28 and 2 at 2.29 Å), 6 Ni (1 at 2.46, 1 at 2.51 and 4 at 2.54 Å) and 3 Hf (2 at 3.03 and 1 at 3.05 Å)", "Si": "6 Ni (2 at 2.28 and 4 at 2.29 Å) and 3 Hf (1 at 2.74 and 2 at 2.80 Å)"}, "shortest_distances_of_other_pairs_Å": {"Si–Si": 3.63}, "lowest_mixture_of_other_formulas": [{"formula": "Hf6Ni16Si7", "space_group": "Fm-3m", "share_of_atoms": 0.518, "formation_energy_eV_per_atom": -0.794, "structure_is_from": "the Materials Project"}, {"formula": "HfNi5Si3", "space_group": "P2_1/m", "share_of_atoms": 0.321, "formation_energy_eV_per_atom": -0.676, "structure_is_from": "our own calculations"}, {"formula": "Ni2Si", "space_group": "Pnma", "share_of_atoms": 0.161, "formation_energy_eV_per_atom": -0.529, "structure_is_from": "the Materials Project"}], "energy_above_that_mixture_meV_per_atom": 73}, "notes_on_the_results": {"notes": ["No lower state came from starting with parallel or opposed spins."]}, "run_times": {"relaxation_and_ground_state": ["The learned potential PET-OMat, first guess at the structure, which DFT may not use (14 atoms): 7 s on 4 vCPUs (Intel Xeon).", "r²SCAN single point, 11 runs (14 atoms): from 9 s (180 k-points, light settings) to 44 s (180 k-points, spin-polarised, light settings) on 4 vCPUs (Intel Xeon), summing to 4.4 min.", "r²SCAN relaxation (14 atoms, 216 k-points, 5 steps): 14 s on 16 vCPUs (Intel Xeon).", "r²SCAN single point with band energies (14 atoms, 252 k-points, bands at 138 k-points): 10 s on 16 vCPUs (Intel Xeon).", "r²SCAN single point with density of states (14 atoms, 108 k-points, 864-point k-mesh for the density of states): 31 s on 4 vCPUs (Intel Xeon).", "r²SCAN+SOC single point with density of states (14 atoms, 108 k-points, 864-point k-mesh for the density of states): 37 s on 16 vCPUs (Intel Xeon).", "Together these used 36 vCPU-minutes."]}}